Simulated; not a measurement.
{"formula": "MgTiRhAl", "space_group": "F-43m", "property": "electronic permittivity and Born charges", "method": {"name": "HSE06 perturbation theory, with the ions held, on the structure from r²SCAN", "program": "dft", "known_error": "In our tests of HSE06 on 19 crystals without moments, the electronic permittivity was typically 2% from the measured one, and at worst 35% too low."}, "notes": ["The indices and the reflectance, at normal incidence, hold well below the gap and above the vibrations, and the polarisability is by Clausius and Mossotti's relation.", "The structure's stability wasn't tested in HSE06.", "The remaining notes are on the crystal's structure and ground state.", "In an intermetallic compound, boride, carbide or silicide of a transition metal, the gap in r²SCAN can be too wide as well as too narrow."], "caution": "Some of these results are doubtful; see the notes after them.", "structure": {"cell": {"a": 6.227}, "sites": [["Mg", "4a", 0, 0, 0], ["Ti", "4c", 0.25, 0.25, 0.25], ["Rh", "4b", 0.5, 0.5, 0.5], ["Al", "4d", 0.75, 0.75, 0.75]], "relaxed_in": "r²SCAN", "starting_structure": "a calculated one from the Open Quantum Materials Database"}, "values": {"electronic_permittivity": 20.1, "refractive_index": 4.48, "principal_refractive_indices": [4.479, 4.479, 4.479], "birefringence": 0.0, "reflectance_below_the_gap": 0.403, "electronic_polarisability_Å3_per_formula_unit": 12.5, "electronic_permittivity_tensor": [[20.1, 0, 0], [0, 20.1, 0], [0, 0, 20.1]], "born_charges_e": [{"site": "Mg", "mean": 2.24}, {"site": "Ti", "mean": 2.57}, {"site": "Rh", "mean": -6.26}, {"site": "Al", "mean": 1.44}]}, "ground_state": {"method": "r²SCAN", "program": "dft", "energy_above_hull_meV_per_atom": 66, "magnetic_order": "none"}, "notes_on_the_results": {"notes": ["Where the gap without exact exchange is narrow or closed, as it is here, HSE06's electronic permittivity can be far off."]}, "run_times": {"this_property": ["HSE06 single point (4 atoms, 5×5×5 k-mesh): 7 s on 16 vCPUs (AMD EPYC).", "HSE06 DFPT permittivity and Born charges with their ground state (4 atoms, 5×5×5 k-mesh, further k-points of its own for the field's response): 13 s on 16 vCPUs (AMD EPYC).", "Together these used 5.3 vCPU-minutes."]}}